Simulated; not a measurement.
{"formula": "K2Hf3OF12", "space_group": "R-3m", "property": "spin–orbit splittings at the band edges", "method": {"name": "r²SCAN with spin–orbit coupling", "program": "dft", "known_error": "In our tests on 11 semiconductors with no atom heavier than tellurium, r²SCAN's split-off energies were typically 5% under the measured ones (in Carrier and Wei, arXiv:cond-mat/0403409), while its gaps are usually too narrow, and its spin splittings have had only one test against measurement (Sakano et al., arXiv:1205.3005)."}, "notes": ["The bands, and so the gap, were made self-consistent with spin–orbit coupling, with no atom moved.", "The crystal has an inversion, which with time reversal keeps every level twofold, so no band's spins are split.", "Coordinates of k are in the reciprocal axes of the conventional cell.", "The remaining notes are on the crystal's structure and ground state.", "The gap of a halide in r²SCAN is typically 25 to 35% too narrow, by our tests."], "structure": {"cell": {"a": 7.648, "c": 28.713}, "sites": [["K", "3a", 0, 0, 0], ["K", "3b", 0, 0, 0.5], ["K", "6c", 0, 0, 0.1378], ["Hf", "18h", 0.1513, 0.8487, 0.2711], ["O", "6c", 0, 0, 0.2862], ["F", "18f", 0.3493, 0, 0], ["F", "18h", 0.1118, 0.8882, 0.5921], ["F", "18h", 0.1445, 0.8555, 0.2023], ["F", "18h", 0.1619, 0.8381, 0.9233]], "relaxed_in": "r²SCAN", "starting_structure": "a measured one from the Crystallography Open Database"}, "values": {"r²SCAN_gap_without_the_coupling_eV": 7.13, "r²SCAN_gap_with_the_coupling_eV": 7.09, "valence_top_at": "near k = (0.25, 0, 1.25)", "conduction_bottom_at": "zone-boundary point k = (0, 0, 1.5)", "valence_spin_splitting_meV": 0, "valence_spin_splitting_coefficient_α_eV_Å": 0, "conduction_spin_splitting_meV": 0, "conduction_spin_splitting_coefficient_α_eV_Å": 0}, "ground_state": {"method": "r²SCAN", "program": "dft", "energy_above_hull_meV_per_atom": 0, "magnetic_order": "none"}, "notes_on_the_results": {"notes": ["Without the coupling, neither edge is a threefold level that lies clear of the other bands, so no split-off energy is given."]}, "run_times": {"this_property": ["r²SCAN+SOC single point with band energies (36 atoms, 25 k-points, with a search for the band edges over many further k-points): 35 s on 16 vCPUs (AMD EPYC)."]}}